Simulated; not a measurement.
{"formula": "Cu2ZnIn2S5", "space_group": "Cm", "property": "point defect", "of": {"defect": "Zn vacancy"}, "method": {"name": "r²SCAN supercell at one k-point, searched from several starting structures in PBEsol, corrected for its size, and set against HSE06's band edges", "program": "VASP 6.6.1, with our DFT code for the band edges and the permittivity, and pydefect 0.10.1 for the correction"}, "notes": ["Charges from +2 to −2 were calculated, in a supercell of 50 atoms whose images lie 9.5 Å apart. There, at one mean-value k-point, away from Γ, VASP relaxed 27 defect structures with PBEsol, and then, with r²SCAN, the best at each charge that the defect held. A relaxation stops, often at its first step in the second functional, once it is predicted to gain under 4 meV more in the first or 8 meV in the second, and that gain is counted. One that runs out of steps may have up to 50 meV left. The size correction (after Kumagai and Oba) uses a static permittivity of 10.5 to 10.9 by axis, from our DFT code's perturbation theory with r²SCAN. That functional gives this crystal a direct gap of only 0.32 eV, so the permittivity is a rough one, from a coarse k-mesh that avoids the points of high symmetry.", "The remaining notes are on the crystal's structure and ground state.", "r²SCAN puts Cu's and Ag's filled d levels too high, so such a compound's gap is typically 0.6 to 1.1 eV too narrow, and can close."], "caution": "Some of these results are doubtful; see the notes after them.", "values": {"host_band_gap_eV": 1.16, "stable_charges": [0, -1, -2], "further_charges_may_be_stable": true, "transition_levels": [{"charges": "0/-1", "above_valence_band_eV": null, "below_conduction_band_eV": null}, {"charges": "-1/-2", "above_valence_band_eV": 0.91, "below_conduction_band_eV": 0.25}], "formation_energy_with_fermi_level_at_valence_band_top_eV": {"0": null, "-1": 1.05, "-2": 1.96}, "formation_energy_with_fermi_level_in_mid_gap_eV": 0.47, "growth_for_these_energies": {"favours_the_defect": "most", "chemical_potentials_from_elements_at_0_K_eV": {"Zn": -1.91}, "in_equilibrium_with": ["the phases into which the crystal would decompose, in its place", "solid ZnS from the Materials Project", "solid CuInS₂ from the Materials Project", "solid Cu₂InS₃ from Alexandria", "solid CuIn₅S₈ from the Materials Project"]}, "opposite_growth": {"chemical_potentials_from_elements_at_0_K_eV": {"Zn": -0.81}, "in_equilibrium_with": ["the phases into which the crystal would decompose, in its place", "elemental Cu", "solid ZnS from the Materials Project", "solid CuInS₂ from the Materials Project", "solid InS from the Materials Project"], "adds_to_formation_energy_eV": 1.11}, "unpaired_electrons": {"-1": 1, "-2": 0}}, "structure": {"cell": {"a": 20.263, "b": 3.91, "c": 5.477, "beta": 105.68}, "sites": [["Cu", "2a", 0, 0, 0], ["Cu", "2a", 0.1998, 0, 0.2017], ["Zn", "2a", 0.4062, 0, 0.4154], ["In", "2a", 0.5965, 0, 0.6031], ["In", "2a", 0.8025, 0, 0.8183], ["S", "2a", 0.1005, 0, 0.3269], ["S", "2a", 0.3004, 0, 0.5311], ["S", "2a", 0.4963, 0, 0.7749], ["S", "2a", 0.7001, 0, 0.98], ["S", "2a", 0.9073, 0, 0.1755]], "relaxed_in": "r²SCAN", "starting_structure": "a calculated one from the Materials Project"}, "ground_state": {"method": "r²SCAN", "program": "our DFT code", "energy_above_hull_meV_per_atom": 12, "magnetic_order": "none"}, "notes_on_the_results": {"notes": ["Aligned by the mean electrostatic potential, HSE06's valence-band top lies 0.69 eV below r²SCAN's, and its conduction-band bottom 0.13 eV above r²SCAN's, whose gap is 0.33 eV with the supercell's settings. Unless it is said below, a deep level stays put while those edges move, so its depth changes by that edge's shift.", "The level (0/−1) isn't given: a further hole may well be held like the one before it, but this method can't show how deeply. It isn't known whether the defect can turn positive.", "At a charge of −2, its 4 nearest S (at first 2.29 to 2.39 Å away) move about 0.05 Å inwards. At a charge of −1, with one unpaired electron and 61% of the atoms' spin on three Cu and one S, its 4 nearest S (at first 2.29 to 2.39 Å away) move about 0.05 Å inwards.", "These energies put the crystal 12 meV per atom above its competing phases of other formulas, which is within the functional's error, so it is taken as level with them, which narrows the chemical potentials' range or fixes them.", "The following capture's numbers are only for information, and aren't settled, since its level may in truth be shallow. At a charge of −2 the defect can capture a hole from the valence-band top, which frees 0.91 eV. The atoms then move, by 1.4 amu^½ Å in mass-weighted distance, and give 0.10 eV to phonons, so the emission peaks at 0.81 eV. Of that relaxation, 0.06 eV is the correction for the cell's size, mostly for the ions' polarisation beyond it. The motion and its forces are only those within the cell. They relax too little within the cell for the phonons' energy to be told from noise, but by a classical estimate the band is 0.17 eV wide at half its height at 300 K. As it came, that energy is 26 meV, for a Huang–Rhys factor of 3.7, which is only for information. The two states' parabolas cross 1.7 eV up, which is the classical barrier to capture without light. Any error in HSE06's gap passes into these energies.", "At a charge of 0 or above, the vacancy's holes can bond the anions around it in many ways. So further starting structures brought those anions together, or moved one towards the empty site. The most promising new structures, if any, were also relaxed in r²SCAN, and count where it finds them clearly lower. A still lower one isn't ruled out. That near the conduction-band bottom, and at so high a charge, (−1/−2) may not lie in the gap at all, given the error of the correction for the cell's size.", "These further numbers aren't settled. By r²SCAN's own states, at +2, +1, 0, −1 and −2, (0/−1) lies 0.97 eV inside the valence band. A carrier in a wide orbital is counted from its band edge there, and moves with it from r²SCAN to HSE06. The energy of so spread a hole depends on the cell. At its one k-point, the perfect crystal's highest filled level lies 0.32 eV below the valence-band top.", "With the Fermi level at the conduction-band bottom, Cu on Zn's site and a distant vacancy of Cu together cost 0.8 eV less, so there this vacancy may turn into such a pair.", "These numbers aren't settled, and are only for information. With the Fermi level at the valence-band top, the formation energy came out at 0.96 eV or less at a charge of 0. A bound isn't a run's energy, but that of the next charge with a weakly bound carrier added.", "With the Fermi level at the valence-band top, the formation energy is 3.03 eV at a charge of +2 and 2.90 eV at +1. By these runs those charges are never stable, and in a larger cell the defect may not keep them.", "With the Fermi level less than 0.18 eV below the conduction-band bottom its energy is below zero, so it would form until it had pushed the Fermi level back.", "The depth of the level (−1/−2) is nearly all the valence-band top's move to HSE06's and the size correction, so it may in truth be shallow."], "on_the_method": {"known_error": "This sort of defect wasn't checked systematically, but donors' levels deeper than 0.1 eV were 0.4 eV from measured ones on average, and anion vacancies' 0.6 eV; formation energies were 0.5 eV off for Schottky and Frenkel pairs, nearly all in halides, and a like calculation of neutral oxygen vacancies was 0.8 eV off."}}, "run_times": {"this_property": ["Our DFT code, r²SCAN single point (10 atoms, 48 k-points): 11 s on 4 vCPUs (Intel Xeon 6975P-C).", "Our DFT code, HSE06 single point (10 atoms, 100 k-points): 2.9 min on 16 vCPUs (AMD EPYC).", "Our DFT code, r²SCAN single point with band energies (10 atoms, 100 k-points, bands at 4 k-points): 15 s on 4 vCPUs (AMD EPYC).", "Our DFT code, r²SCAN DFPT permittivity and Born charges with their ground state (10 atoms, 48 k-points): 2.2 min on 16 vCPUs (AMD EPYC).", "Our DFT code, r²SCAN DFPT Γ-point phonons with their ground state (10 atoms, 48 k-points): 14 min on 16 vCPUs (AMD EPYC).", "pydefect, finite-size charge corrections, 31 runs: 2 to 4 s each on 4 vCPUs, summing to 82 s.", "Its runs, timed or not, include those on the perfect crystal, and any on an element, but not those behind its hull of competing phases."]}}